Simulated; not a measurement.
{"formula": "FrAlP2S7", "space_group": "C2", "property": "relaxed structure and formation energy", "method": {"name": "r²SCAN+rVV10", "program": "dft", "known_error": "On compounds with a large volume per atom in our tests, it missed measured formation enthalpies by 0.06 eV per atom and volumes by 1.7% on average."}, "notes": ["The values with spin–orbit coupling rest on a further run, with no atom moved. All the others leave it out.", "The hull is built from a list of measured and predicted phases of these elements, in the same method. Most of those were relaxed by a learned potential and then loosely by DFT, which in a few left the potential's cell as it was.", "A label such as S1 counts that element's sites, in the structure's order.", "Our list of phases has no other structure of this formula, so none was compared.", "Nearly all the compounds of Fr from which the hull is built are copies of like elements' compounds, so a missing competing phase is likelier than usual.", "Francium has no stable isotope, so this crystal is radioactive.", "The gap in r²SCAN+rVV10 is typically 20 to 30% too narrow, by our tests."], "structure": {"cell": {"a": 8.601, "b": 9.525, "c": 6.883, "beta": 97.34}, "sites": [["Fr", "2a", 0, 0, 0], ["Al", "2b", 0, 0.5861, 0.5], ["P", "4c", 0.2001, 0.2359, 0.5721], ["S", "2b", 0, 0.1024, 0.5], ["S", "4c", 0.1377, 0.4093, 0.7118], ["S", "4c", 0.1591, 0.6132, 0.2391], ["S", "4c", 0.1845, 0.758, 0.6637]], "relaxed_in": "r²SCAN+rVV10", "before_relaxation": {"source": "a guess, made by putting other elements into a known structure and scaling its cell", "space_group": "C2", "cell": {"a": 8.882, "b": 10.024, "c": 6.67, "beta": 97.76}, "sites": [["Fr", "2a", 0, 0, 0], ["Al", "2b", 0, 0.5945, 0.5], ["P", "4c", 0.2033, 0.2473, 0.5771], ["S", "2b", 0, 0.1174, 0.5], ["S", "4c", 0.1465, 0.4206, 0.7257], ["S", "4c", 0.1601, 0.621, 0.2217], ["S", "4c", 0.1822, 0.7655, 0.6767]]}}, "values": {"formation_energy_eV_per_atom": -0.773, "energy_above_hull_meV_per_atom": 0, "band_gap_eV": 2.94, "gap_is_direct": false, "least_direct_gap_eV": 2.97, "density_g_per_cm3": 3.18, "volume_Å3_per_atom": 25.42, "magnetic_order": "none", "formation_energy_with_spin_orbit_eV_per_atom": -0.773, "band_gap_with_spin_orbit_eV": 2.93, "least_direct_gap_with_spin_orbit_eV": 2.96, "dimensions_of_bonding": 3, "is_polar": true, "nearest_neighbours_Å": {"P–S": 2.02, "Al–S": 2.41, "Fr–S": 3.58}, "neighbours": {"Fr": "12 S at 3.58 to 4.19 Å [2 more S at 4.60 Å]", "Al": "6 S (2 at 2.41, 2 at 2.43 and 2 at 2.45 Å) [AlS₆ octahedron, angles 83 to 104°]", "P": "4 S (2 at 2.02, 1 at 2.03 and 1 at 2.15 Å)", "S1": "2 P at 2.15 Å (107° apart) and 2 Fr at 3.58 Å", "S2": "1 P at 2.02 Å, 1 Al at 2.43 Å (P–S–Al 115°) and 1 Fr at 3.58 Å", "S3": "1 P at 2.03 Å, 1 Al at 2.41 Å (P–S–Al 86°) and 2 Fr at 3.70 and 4.19 Å", "S4": "1 P at 2.02 Å, 1 Al at 2.45 Å (P–S–Al 85°) and 2 Fr at 3.76 and 4.14 Å"}, "shortest_distances_of_other_pairs_Å": {"Fr–P": 4.24}, "lowest_mixture_of_other_formulas": [{"formula": "AlPS4", "space_group": "P2_1/c", "share_of_atoms": 0.545, "formation_energy_eV_per_atom": -0.689, "structure_is_by_analogy": true}, {"formula": "Fr2P2S6", "space_group": "Immm", "share_of_atoms": 0.455, "formation_energy_eV_per_atom": -0.819, "structure_is_by_analogy": true}], "energy_above_that_mixture_meV_per_atom": -25}, "notes_on_the_results": {"notes": ["DFT reaches this structure both by itself and after a learned potential has taken the relaxation's first steps. No distortion of lower symmetry was looked for, except any that an order of spins or orbitals brings, so the crystal may be unstable against one.", "Through its 6 S, Al shares edges with 2 P, and corners with 2 P. Through its 4 S, P shares an edge with 1 Al, and corners with 1 Al and 1 P (P–S–P 107°). That count leaves out Fr.", "The formation energy is relative to bcc Fr (a calculated form, as the solid has never been made), fcc Al, black P (measured enthalpies usually start from red P or else from white P, which lies higher) and orthorhombic S₈.", "The AlPS₄ in the mixture lies 23 meV per atom below a measured form, which is in space group P222 (COD 1528186).", "No moments survive from a start with parallel spins.", "The band gap is indirect, from Γ to a point near k = (0.22, 0.57, −0.23). The least direct gap lies at Γ. Here k is in the reciprocal axes of the conventional cell."]}, "run_times": {"relaxation_and_ground_state": ["The learned potential PET-MAD, first guess at the structure, which DFT may not use (11 atoms): 12 s on 4 vCPUs (Intel Xeon).", "r²SCAN+rVV10 single point, 3 runs (11 atoms): from 16 s (24 k-points) to 96 s (36 k-points, spin-polarised) on 4 vCPUs, summing to 3.3 min.", "r²SCAN+rVV10 single point (11 atoms, 150 k-points): 16 s on 16 vCPUs (Intel Xeon).", "r²SCAN+rVV10 relaxation (11 atoms, 32 k-points, 9 steps): 79 s on 16 vCPUs (Intel Xeon).", "r²SCAN+rVV10 relaxation (11 atoms, 24 k-points, 6 steps): 2.4 min on 4 vCPUs (Intel Xeon).", "r²SCAN+rVV10 single point with band energies (11 atoms, 36 k-points, bands at 84 k-points): 21 s on 16 vCPUs (Intel Xeon).", "r²SCAN+rVV10 single point with band energies, 2 runs (11 atoms, 36 k-points): 19 s (bands at 21 k-points) and 38 s (bands at 15 k-points) on 4 vCPUs.", "r²SCAN+rVV10+SOC single point with band energies (11 atoms, 24 k-points, bands at 12 k-points): 2.5 min on 16 vCPUs (Intel Xeon).", "Together these used 98 vCPU-minutes."]}}